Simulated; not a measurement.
{"formula": "Zr3TiZn4", "space_group": "P4/mmm", "property": "altermagnetism and spin splitting", "method": {"name": "r²SCAN", "program": "dft", "known_error": "Its classing of a given order agreed with a second analysis for all 137 antiferromagnets in our tests, so it is as sure as the calculated order and structure."}, "notes": ["In the calculated order, spins are opposed in half of the Ti–Ti pairs at 3.27 Å and in all at 4.63 Å. The real crystal's pattern can be another."], "caution": "The crystal's structure or ground state is in some doubt; see the notes after the results.", "values": {"is_altermagnet": false, "largest_spin_moment_within_a_sphere_μB": 0.36}, "structure": {"cell": {"a": 3.271, "c": 13.136}, "sites": [["Zr", "1a", 0, 0, 0], ["Zr", "2g", 0, 0, 0.258], ["Ti", "1b", 0, 0, 0.5], ["Zn", "2h", 0.5, 0.5, 0.129], ["Zn", "2h", 0.5, 0.5, 0.3909]], "relaxed_in": "r²SCAN", "starting_structure": "a calculated one from the Alexandria database"}, "ground_state": {"method": "r²SCAN", "program": "dft", "energy_above_hull_meV_per_atom": 14, "magnetic_order": "antiferromagnetic", "kind_of_order_is_decided_in_this_method": false}, "notes_on_the_results": {"notes": ["It isn't an altermagnet, since a translation takes one spin's atoms to the other's, which makes the two spins' bands the same at every k-point. None of the orders that were searched is one.", "The remaining notes are on the crystal's structure and ground state.", "The magnetic order is undecided, since the lowest states are too close to rank with confidence. Only some starts reach its moments, and DFT often gives such a metal moments that the real one lacks, so this one's may not be real."]}}